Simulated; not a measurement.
{"formula": "Sc3FeC3", "space_group": "Cmcm", "property": "magnetic ground state among collinear orders", "method": {"name": "r²SCAN", "program": "dft", "known_error": "On metals of V to Ni other than oxides and halides in our tests, it told rightly whether a magnet has a net moment or is an antiferromagnet in 82 of 96, made strong magnets' net moments 14% too large on average, and gave moments to 13 of 22 that have no magnetic order. Its competing phases and elements may have used any of our builds. Put on one zero, their energies agreed within 0.13 meV per atom in nine of ten, but about one magnetic run in fifty ended in another state."}, "notes": ["The moments are spins alone, and a site's is that within a sphere whose radius is about 0.4 of its atom's shortest bond.", "A label such as Sc1 counts that element's sites, in the structure's order.", "r²SCAN puts the magnetic metals Cr, Fe and Co too low in energy beside many of their compounds, so one that has been made can seem unstable, most of all where that element is among its competing phases.", "Plain r²SCAN's moments in the antiferromagnetic metals that we tested were about right where the measured ones are large, but 1 to 2 μB too high where those are about 2 μB or less. Plain r²SCAN also gives moments, small or large, to many metals that have no magnetic order."], "caution": "Some of these results are doubtful; see the notes after them.", "values": {"magnetic_order": "antiferromagnetic", "kind_of_order_is_decided_in_this_method": true, "net_moment_μB_per_formula_unit": 0.0, "site_moments_μB": {"Sc1": [0.06, -0.06], "Sc2": [0.04, -0.04], "Fe": [1.48, -1.48], "C1": [0.03, -0.03], "C2": [0.04, -0.04]}, "list_of_orders": [{"order": "the ground state's order (spins opposed in all of the Fe–Fe pairs at 4.41 Å and all at 4.79 Å)", "energy_meV_per_magnetic_atom": -87}, {"order": "spins opposed in all of the Fe–Fe pairs at 4.41 Å and none at 4.79 Å", "energy_meV_per_magnetic_atom": -44}, {"order": "spins opposed in all of the Fe–Fe pairs at 4.41 Å and half at 4.79 Å", "energy_meV_per_magnetic_atom": -37}, {"order": "spins opposed in none of the Fe–Fe pairs at 4.41 Å and half at 4.79 Å", "energy_meV_per_magnetic_atom": -36}, {"order": "parallel spins", "energy_meV_per_magnetic_atom": 0}]}, "structure": {"cell": {"a": 8.09, "b": 9.619, "c": 4.694}, "sites": [["Sc", "4c", 0, 0.1084, 0.25], ["Sc", "8g", 0.2195, 0.3794, 0.25], ["Fe", "4c", 0, 0.693, 0.25], ["C", "4c", 0, 0.8792, 0.25], ["C", "8g", 0.2092, 0.6254, 0.25]], "relaxed_in": "r²SCAN", "starting_structure": "a calculated one from the Alexandria database"}, "ground_state": {"method": "r²SCAN", "program": "dft", "energy_above_hull_meV_per_atom": 53}, "notes_on_the_results": {"notes": ["By their coarse meshes of k-points, the list's energies can be several meV off.", "Spins are opposed in all of the Fe–Fe pairs at 4.39 Å and in none at 4.69 Å. The spins form alternating (110) layers, 2.4 to 3.8 Å apart.", "This is the lowest state found from 15 collinear starts. The list's distances and energies, per Fe, are from rougher runs with fewer k-points, on the structure relaxed from parallel spins. With the two compared states relaxed and with the full k-points, this state lies 91 meV per Fe below parallel spins. The list leaves out further states, from −20 up."]}}